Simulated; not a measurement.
{"formula": "KClO3", "space_group": "R3m", "property": "lattice thermal conductivity", "of": {"temperature_K": 300}, "method": {"name": "the phonons' Boltzmann equation with three-phonon, four-phonon and isotope scattering, and wave-like tunnelling between branches, on forces from r²SCAN", "program": "The DFT code, phono3py 4.13 and FourPhonon 1.3, with our own scripts for the force constants", "known_error": "In our tests near 300 K, some in PBEsol, crystals that were too anharmonic for this method or had imaginary modes came out at 0.3 to 4 times the measured value."}, "notes": ["The crystal is taken as perfectly ordered, and any mixing of its elements on one kind of site, as in a solid solution, would usually lower the conductivity, and greatly if their masses differ widely.", "Wavevectors q are in the reciprocal axes of the conventional cell.", "The remaining notes are on the crystal's structure and ground state.", "A real form can lie above another if it is made at high pressure or temperature. DFT can also misrank two forms, as r²SCAN puts rutile above anatase, and hcp Co above bcc.", "The gap in r²SCAN is typically 20 to 30% too narrow, by our tests."], "caution": "Some of these results are doubtful; see the notes after them.", "values": {"conductivity_W_per_m_K": null}, "structure": {"cell": {"a": 5.74, "c": 8.521}, "sites": [["K", "3a", 0, 0, 0], ["Cl", "3a", 0, 0, 0.4857], ["O", "9b", 0.1392, 0.8608, 0.4189]], "relaxed_in": "r²SCAN", "starting_structure": "a calculated one from the Materials Project"}, "ground_state": {"method": "r²SCAN", "program": "dft", "energy_above_hull_meV_per_atom": 112, "magnetic_order": "none"}, "notes_on_the_results": {"notes": ["The conductivity isn't settled, since the calculation gives its phonons a mean width of 20.3% of their frequencies, counting none as over 100%, which is too wide for the method, whose limit is 8%. That width may be the method's error, since the crystal has stiff bonds, with phonons up to 1024 cm⁻¹, and where such bonds swing, as in a molecular ion, this method can overstate four-phonon scattering. Without four-phonon scattering, whose calculated rates are unsure once they are so high, the mean width would be 3.8%. The fitted force constants give no imaginary phonon.", "The solution itself came to 0.78 W/(m K), as a mean over directions. That and the figures below may be far off, and count as no values. In our tests, crystals that were too anharmonic mostly came out at 0.4 to 0.9 times their measured conductivities, but CuI at 4 times. The force constants were fitted to the forces in 166 randomly displaced supercells, with Born charges found by perturbation theory with r²SCAN.", "By direction, the solution came to 0.86 W/(m K) in the plane of a and b, and 0.64 along c.", "The heat capacity is 1.92 MJ/(m³ K). In displacements as large as classical thermal motion's, the cubic forces are 15% of the harmonic ones. The strongest bonds set that figure, which says little of a loosely held atom. Over all the modes, most of which carry little heat, the phonons' widths are on average 20.3% of their frequencies, and would be 3.8% without four-phonon scattering. Four-phonon collisions make 36% of the scattering of those that carry the heat.", "Half of the heat is carried by phonons below 47 cm⁻¹, and nine tenths below 96, in a spectrum that reaches 1024 and whose widest gap runs from 617 to 928. Half is carried by free paths of over 3.7 nm, in modes that hold 1.4% of the heat capacity. Half is carried by phonons that are faster than 2.3 km/s, and half by those that live longer than 1.4 ps. These medians follow whichever modes still carry the heat, so more scattering can raise them.", "By frequency, in steps of 20 cm⁻¹ from zero, the shares of the heat are 15, 28, 23, 19, 7, 3 and 2%, with 4% above 140. By branch, counted from the lowest at each wavevector, the first 6 carry 30, 28, 32, 2, 1 and 2%, and the other 9 together 5%.", "These are the 8 modes with the largest shares of the heat on this mesh of 2,541 wavevectors, each with its number of equivalent wavevectors, its frequency, speed and lifetime, and their joint share: branch 3 at q = (0, 0, 1/7), ×2, 18 cm⁻¹, 3.2 km/s, 27 ps, 4.2%; branch 2 at q = (1/11, 0, 0), ×6, 14 cm⁻¹, 2.5 km/s, 12 ps, 3.3%; branch 3 at q = (1/11, 0, 1/7), ×6, 34 cm⁻¹, 3.9 km/s, 5.2 ps, 3.1%; branch 3 at q = (1/11, 0, 0), ×6, 24 cm⁻¹, 3.9 km/s, 4.4 ps, 3.0%; branch 3 at q = (1/11, 1/11, 1/7), ×12, 48 cm⁻¹, 3.9 km/s, 1.7 ps, 1.6%; branch 3 at q = (0, 1/11, 1/7), ×6, 35 cm⁻¹, 4.1 km/s, 2.5 ps, 1.6%; branch 1 at q = (1/11, 0, 0), ×6, 13 cm⁻¹, 2.4 km/s, 5.8 ps, 1.6%; branch 1 at q = (0, 1/11, 1/7), ×6, 14 cm⁻¹, 1.7 km/s, 14 ps, 1.5%. The modes nearest Γ also stand for the longer waves that the mesh misses, so their shares, and those of the lowest frequencies, depend on the mesh. The four-phonon rates are sampled at random, so the lifetime and share of a mode that is scattered mostly that way can be far off.", "It would be 69% higher without four-phonon scattering, the same with one isotope of each element, and the same by relaxation times, which treat every collision as resisting the flow. Tunnelling between modes gives 37% of it, or 0.29 W/(m K), which is left out of the shares of the heat above. Our own correction for the longest sound waves, which phono3py's mesh samples poorly, gives 7% of the conductivity. In grains of 100 nm, whose walls scatter every phonon, it is 0.74 W/(m K), or 95% as much. That includes 0.29 W/(m K) of tunnelling, which was calculated again with the walls' scattering added to the modes' widths. Of the heat in those grains, tunnelling aside, half is carried below 49 cm⁻¹ and nine tenths below 101, and the lowest three branches carry 89%. With tunnelling, the conductivity within such a grain is 0.83 W/(m K) along a, 0.83 along b and 0.57 along c. Tunnelling isn't calculated again for the mean values without four-phonon scattering and with one isotope of each element, but is held at 0.29 W/(m K).", "By the fitted force constants, the lowest optical mode at Γ is 105 cm⁻¹, moving the atoms mostly along c, with 68% of its kinetic energy on K, 18% on O and 14% on Cl; and the lowest mode of the waves that double the cell, at q = (0, 1/2, 1), is 57 cm⁻¹, moving the atoms mostly perpendicular to c, with 66% of its kinetic energy on O, 21% on K and 13% on Cl. A mode can be low because its atoms are heavy, so these shares needn't show which atom is held most loosely.", "At 300 K its phonons are strongly damped. Heat then also shifts their frequencies, which is left out, and can change the value by a third or more. The widths and the four-phonon share may be too high, and the conductivity too low, since the crystal has stiff bonds, with phonons up to 1024 cm⁻¹, and where such bonds swing, as in a molecular ion, this method can overstate four-phonon scattering.", "A separate calculation of its harmonic spectrum, by frozen waves, found no imaginary mode at its own wavevectors.", "The remaining notes are on the crystal's structure and ground state.", "Another structure of this formula, a measured one (COD 2106873) in space group P2_1/m, lies 7 meV per atom below the crystal."]}, "run_times": {"this_property": ["Drawing of randomly displaced supercells: 1 s on 4 vCPUs (Intel Xeon).", "r²SCAN single point, 170 runs: from 5 s (20 atoms, 9 k-points) to 21 s (30 atoms, 12 k-points) on 4 vCPUs (Intel Xeon), summing to 32 min.", "r²SCAN DFPT permittivity and Born charges with their ground state (5 atoms, 112 k-points, further k-points of its own for the field's response): 8 s on 4 vCPUs (Intel Xeon 6975P-C).", "phono3py and FourPhonon, phonon Boltzmann transport with three-phonon scattering and randomly sampled four-phonon processes, after a fit of force constants to given forces (5 atoms, 2,541 three-phonon q-points): 2.2 min on 16 vCPUs (AMD EPYC).", "Together these used 2.7 vCPU-hours."]}}